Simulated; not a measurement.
{"formula": "VMnAs", "space_group": "Pnma", "property": "plasma frequency and Fermi velocity", "method": {"name": "r²SCAN", "program": "The DFT code and BoltzTraP2 26.3.1", "known_error": "In our tests on 28 metals, its plasma frequencies missed the measured ones by 13% in the median and were mostly too high, most of all in the magnets Fe and FeSn, at 1.7 and 2.6 times the measured."}, "notes": ["BoltzTraP2 interpolated the bands from 1304 irreducible k-points. The sums over the Fermi surface are at 300 K, without spin–orbit coupling. The plasma frequency is Drude's, unscreened. All electrons are taken to have one mean free path λ, which isn't calculated. Correlations that make electrons heavier are left out.", "These are the figures of the magnetic order that is given, and can change much with that order.", "The remaining notes are on the crystal's structure and ground state.", "r²SCAN can give a metal moments that are too large, or that the real one lacks, and can choose the wrong order.", "r²SCAN's large moments on V or Mn made several metals' volumes over 5% too large in our tests."], "caution": "The crystal's structure or ground state is in some doubt; see the notes after the results.", "values": {"plasma_frequency_eV": 1.03, "rms_fermi_velocity_1e5_m_per_s": 1.41, "resistivity_times_mean_free_path_1e-16_ohm_m2": 78.9, "lowest_plasma_frequency_eV": 0.94, "highest_plasma_frequency_eV": 1.19, "resistivity_times_mean_free_path_along_best_axis_1e-16_ohm_m2": 67.4, "resistivity_times_mean_free_path_along_worst_axis_1e-16_ohm_m2": 92.7, "spin_polarisation_of_current_percent": -48}, "structure": {"cell": {"a": 6.184, "b": 3.846, "c": 7.391}, "sites": [["V", "4c", 0.0413, 0.25, 0.1858], ["Mn", "4c", 0.1377, 0.25, 0.551], ["As", "4c", 0.237, 0.25, 0.8696]], "relaxed_in": "r²SCAN", "starting_structure": "a calculated one from the Open Quantum Materials Database"}, "ground_state": {"method": "r²SCAN", "program": "dft", "energy_above_hull_meV_per_atom": 66, "magnetic_order": "ferrimagnetic"}, "notes_on_the_results": {"notes": ["The plasma frequency is 1.19 eV along b, 0.94 along a and 0.94 along c, with a root mean square of 1.03.", "The resistivity times λ is 67.4 × 10⁻¹⁶ Ω m² along b, 80.6 along a and 92.7 along c, with a harmonic mean of 78.9.", "The mean plasma frequency is 0.53 eV for the majority spin and 0.88 eV for the minority spin, which add in squares. In these sums the two spins have 0.01 and 0.29 states per eV and atom, with root-mean-square velocities of 5.08 and 1.22 × 10⁵ m/s. With one relaxation time, the current's spin polarisation is 48%, in favour of the minority spin.", "The remaining notes are on the crystal's structure and ground state.", "The crystal lies 66 meV per atom above another structure of this formula, a measured one (COD 1008988) in space group P4/nmm."]}, "run_times": {"this_property": ["r²SCAN single point with band energies, 9 runs (12 atoms, 480 k-points, spin-polarised): from 18 s (bands at 212 k-points) to 75 s (bands at 320 k-points) on 16 vCPUs, summing to 5.6 min.", "BoltzTraP2, band interpolation and Boltzmann transport, 4 runs (12 atoms): from 4 s (14 bands, 84 irreducible k-points) to 11 s (14 bands, 1,304 irreducible k-points) on 4 vCPUs (Intel Xeon), summing to 24 s.", "Together these used 91 vCPU-minutes."]}}